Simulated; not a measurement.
{"formula": "Er2Fe2Si2C", "space_group": "C2/m", "property": "magnetic ordering temperature, exchange couplings and magnons", "method": {"name": "r²SCAN linear response, with a classical Monte Carlo", "program": "Our DFT code and UppASD 6.0.2"}, "notes": ["The spins are turned slightly, with all the electrons free to relax, and the energy is mapped on E = −Σ J e·e over pairs of unit vectors, so a positive J favours parallel spins.", "The response is on a k-mesh of 486 points, with 152 empty bands and a smearing of 0.1 eV.", "The model leaves out anisotropy, which can hold a collinear order against a small gain.", "The Curie–Weiss temperature is much rougher than an ordering temperature, and can have the wrong sign where couplings compete.", "A coupling's neighbours are the number of such pairs that an atom of its first site has, on average.", "The remaining notes are on the crystal's structure and ground state.", "Er is calculated as trivalent, with its 4f electrons held in the core, so their moment and levels are left out. Its PAW file is pslibrary's, regenerated with an added f projector that was set by agreement with VASP.", "r²SCAN can give a metal moments that are too large, or that the real one lacks, and can choose the wrong order."], "caution": "Some of these results are doubtful; see the notes after them.", "structure": {"cell": {"a": 10.488, "b": 3.898, "c": 6.713, "beta": 129.24}, "sites": [["Er", "4i", 0.4414, 0, 0.1746], ["Fe", "4i", 0.202, 0, 0.3046], ["Si", "4i", 0.1572, 0, 0.6046], ["C", "2a", 0, 0, 0]], "relaxed_in": "r²SCAN", "starting_structure": "a calculated one from the Materials Project"}, "values": {"neel_temperature_without_4f_moments_K": null, "mean_field_temperature_without_4f_moments_K": null, "curie_weiss_temperature_without_4f_moments_K": -680, "model_keeps_the_order": false, "magnon_bandwidth_meV": null, "mean_spins_with_what_they_induce_μB": {"Fe": 1.26}, "chief_couplings": [{"pair": "Fe–Fe", "distance_Å": 2.89, "neighbours": 1, "spins": "opposed", "J_meV": -37.3}, {"pair": "Fe–Fe", "distance_Å": 2.89, "neighbours": 1, "spins": "parallel", "J_meV": 15.6}, {"pair": "Fe–Fe", "distance_Å": 3.57, "neighbours": 1, "spins": "opposed", "J_meV": -110.9}, {"pair": "Fe–Fe", "distance_Å": 3.9, "neighbours": 2, "spins": "opposed", "J_meV": -14.3}, {"pair": "Fe–Fe", "distance_Å": 5.02, "neighbours": 1, "spins": "parallel", "J_meV": 10.1}, {"pair": "Fe–Fe", "distance_Å": 5.29, "neighbours": 1, "spins": "parallel", "J_meV": 7.6}, {"pair": "Fe–Fe", "distance_Å": 5.29, "neighbours": 1, "spins": "parallel", "J_meV": -1.9}, {"pair": "Fe–Fe", "distance_Å": 5.64, "neighbours": 4, "spins": "half opposed", "J_meV": -6.2}, {"pair": "Fe–Fe", "distance_Å": 6.36, "neighbours": 1, "spins": "opposed", "J_meV": 7.1}, {"pair": "Fe–Fe", "distance_Å": 6.36, "neighbours": 1, "spins": "opposed", "J_meV": -2.4}]}, "measured": ["The measured magnetic order of its Er atoms is antiferromagnetic, by neutron powder diffraction, on a polycrystal, at low temperature (Susilo et al., Physical Review B, 2019). The calculation holds the 4f electrons of Er in the core, and so leaves out their moments.", "The measured Néel temperature of its Er atoms is 4.8 K, on a polycrystal (Susilo et al., Physical Review B, 2019). The calculation holds the 4f electrons of Er in the core, and so leaves out their moments.", "A real order can be non-collinear, or repeat over a longer distance than any of the few arrangements that are calculated."], "ground_state": {"method": "r²SCAN", "program": "our DFT code", "energy_above_hull_meV_per_atom": 0, "magnetic_order_without_4f_moments": "antiferromagnetic"}, "notes_on_the_results": {"notes": ["With all its spins parallel, the crystal lies 28 meV per spin above this order in r²SCAN, which is far less than in the model. So its spins don't follow the model, and none of these values can be relied on.", "In this calculation it is a metal. The 4f spins of Er are left out, since those electrons are held in the core. So these results are for the other spins alone. In the real crystal the 4f spins couple to those, which can change the order, its temperature and its magnons, most where the other spins' own couplings are weak.", "All of one atom's couplings add up to: Fe +207 meV. In such a sum each counts as positive where it favours this order. The model fades them out between 7 and 14 Å, and each sum is of the faded ones, though the chief couplings are given whole. Pairs that the crystal's symmetry relates have different couplings in this order, which no Heisenberg model on a rigid lattice would give. One cause may be that the order strains the cell, so that the pairs' lengths differ from those listed by up to 0.02 Å. The couplings are therefore averaged for all but the magnons, and then add up to: Fe +150 meV. In the model, parallel spins lie 163 meV per spin above this order, with the structure held.", "Cooled in UppASD, the model ends in a spiral or canted state, 2.1 meV per spin below this order. That gain is 2.8% of the cooled state's energy. In that state the Fe–Fe pairs at 2.89 Å that are opposed in this order have a mean cosine of +0.14, and the Fe–Fe pairs at 5.64 Å that are parallel in this order have a mean cosine of −0.14.", "In a classical Monte Carlo (UppASD) the cooled state orders at 153 K, against 594 K in mean field. Since that state isn't the collinear order that was calculated, neither of its temperatures is given as a value. Couplings from small turns may not hold so far from the calculated order, so they suggest only that turning some spins would lower it.", "The remaining notes are on the crystal's structure and ground state.", "In its magnetic order, a distortion shifts atoms by up to 0.01 Å, which is averaged out in the structure that is given."]}, "run_times": {"this_property": ["Our DFT code, r²SCAN single point (14 atoms, 75 k-points, spin-polarised, light settings): 6 s on 16 vCPUs (AMD EPYC).", "Our DFT code, r²SCAN single point with exchange couplings (14 atoms, 486 k-points, spin-polarised): 1.8 h on 16 vCPUs (AMD EPYC).", "UppASD, classical Heisenberg Monte Carlo temperature scan with the model's ground state and spin waves (4 spins and 448 couplings per cell, supercells of some thousands of spins): 38 s on 16 vCPUs (Intel Xeon).", "Together these used 28 vCPU-hours."]}}